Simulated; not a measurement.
{"formula": "NbPd5As", "space_group": "P4/mmm", "property": "relaxed structure and formation energy", "method": {"name": "r²SCAN", "program": "dft", "known_error": "On alloys and other crystals with few anions or none in our tests, it missed measured formation enthalpies by 0.05 eV per atom and volumes by 1.5% on average. Its competing phases and elements may have used any of our builds. Put on one zero, their energies agreed within 0.13 meV per atom in nine of ten, but about one magnetic run in fifty ended in another state."}, "notes": ["A learned potential took the relaxation's first steps, and DFT finished it. No distortion of lower symmetry was looked for, except any that an order of spins or orbitals brings, so the crystal may be unstable against one.", "The hull is built from a list of measured and predicted phases of these elements, in the same method. Most of those were relaxed by a learned potential and then loosely by DFT, which in a few left the potential's cell as it was.", "In our tests the cohesive energies of 22 transition metals missed by 0.4 eV per atom on average, and a compound carries its elements' errors in proportion.", "The states at the Fermi level are averaged over about 0.1 eV.", "A label such as Pd1 counts that element's sites, in the structure's order.", "The formation energy is relative to bcc Nb, fcc Pd (ferromagnetic in r²SCAN, unlike the real metal; the moments lower that metal by about 10 meV per Pd atom) and black As (not its usual form).", "Our list of phases has no other structure of this formula, so none was compared."], "caution": "Some of these results are doubtful; see the notes after them.", "structure": {"cell": {"a": 3.973, "c": 7.091}, "sites": [["Nb", "1a", 0, 0, 0], ["Pd", "1c", 0.5, 0.5, 0], ["Pd", "4i", 0, 0.5, 0.2761], ["As", "1d", 0.5, 0.5, 0.5]], "relaxed_in": "r²SCAN", "before_relaxation": {"source": "a calculated one from the Alexandria database", "space_group": "P4/mmm", "cell": {"a": 4.014, "c": 7.138}, "sites": [["Nb", "1a", 0, 0, 0], ["Pd", "1c", 0.5, 0.5, 0], ["Pd", "4i", 0, 0.5, 0.2768], ["As", "1d", 0.5, 0.5, 0.5]]}}, "values": {"formation_energy_eV_per_atom": -0.368, "energy_above_hull_meV_per_atom": 55, "cohesive_energy_eV_per_atom": 4.63, "band_gap_eV": 0.0, "states_at_fermi_level_per_eV_per_atom": 0.64, "unenhanced_sommerfeld_coefficient_mJ_per_K2_per_mol_of_atoms": 1.52, "density_g_per_cm3": 10.38, "volume_Å3_per_atom": 15.99, "magnetic_order": "ferromagnetic", "kind_of_order_is_decided_in_this_method": false, "net_moment_μB_per_formula_unit": 0.51, "dimensions_of_bonding": 3, "is_polar": false, "nearest_neighbours_Å": {"Pd–As": 2.54, "Nb–Pd": 2.79, "Pd–Pd": 2.79}, "neighbours": {"Nb": "12 Pd (8 at 2.79 and 4 at 2.81 Å) [cuboctahedron]", "Pd1": "8 Pd at 2.79 Å and 4 Nb at 2.81 Å [cuboctahedron]", "Pd2": "2 As at 2.54 Å, 2 Nb at 2.79 Å and 7 Pd (2 at 2.79, 4 at 2.81 and 1 at 3.17 Å)", "As": "8 Pd at 2.54 Å [AsPd₈ cube]"}, "shortest_distances_of_other_pairs_Å": {"Nb–Nb": 3.97}, "lowest_mixture_of_other_formulas": [{"formula": "Pd3As", "space_group": "I-4", "share_of_atoms": 0.476, "formation_energy_eV_per_atom": -0.368, "structure_is_from": "the Materials Project"}, {"formula": "NbPd3", "space_group": "Pmmn", "share_of_atoms": 0.476, "formation_energy_eV_per_atom": -0.442, "structure_is_from": "the Materials Project"}, {"formula": "NbAs", "space_group": "I4_1md", "share_of_atoms": 0.048, "formation_energy_eV_per_atom": -0.792, "structure_is_from": "the Materials Project"}], "energy_above_that_mixture_meV_per_atom": 55}, "notes_on_the_results": {"notes": ["The magnetic order is undecided, since the lowest states are too close to rank with confidence. DFT often gives a metal weak moments that the real one lacks, so this one's may not be real."]}, "run_times": {"relaxation_and_ground_state": ["The learned potential PET-MAD, first guess at the structure, which DFT may not use (7 atoms): 14 s on 4 vCPUs (AMD EPYC).", "r²SCAN single point, 12 runs: from 7 s (7 atoms, 294 k-points, light settings) to 43 s (14 atoms, 150 k-points, spin-polarised, light settings) on 4 vCPUs (AMD EPYC), summing to 3.5 min.", "r²SCAN single point (14 atoms, 392 k-points, spin-polarised): 25 s on 16 vCPUs (AMD EPYC).", "r²SCAN relaxation, 2 runs (7 atoms): 10 s (784 k-points, 5 steps) and 12 s (384 k-points, spin-polarised, 6 steps) on 16 vCPUs (AMD EPYC).", "r²SCAN single point, 2 runs (14 atoms, 196 k-points, spin-polarised, light settings): 85 s to 1.7 min each on 4 vCPUs (AMD EPYC).", "r²SCAN single point (14 atoms, 192 k-points, spin-polarised, light settings): 25 s on 16 vCPUs (AMD EPYC).", "r²SCAN single point with band energies (7 atoms, 784 k-points, bands at 205 k-points, spin-polarised): 19 s on 16 vCPUs (AMD EPYC).", "Together these used 52 vCPU-minutes."]}}